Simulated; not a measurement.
{"formula": "SnWO4", "space_group": "Pnna", "property": "core-level binding energy in X-ray photoemission", "of": {"line": "O 1s"}, "method": {"name": "HSE06 without the valence electrons' spin–orbit coupling, with a core electron taken out of one atom in a supercell of 96 atoms, and the valence electrons relaxed (ΔSCF)", "program": "dft", "known_error": "In our tests without moments, this calculation in HSE06 missed 25 measured lines of B to Ti by 0.45 eV on average, mostly on the low side."}, "notes": ["The hole leaves the supercell charged. The DFT code adds 0.29 eV for its periodic images, with the electrons' permittivity of 5.9 to 7.2 that it gives in r²SCAN.", "Counted from the valence band's top, an energy tells as much of that top as of the atom's charge, and a spectrum that is counted from the Fermi level would lie higher.", "The sites of O are numbered as the structure lists them, and a value without a site is the mean over its atoms.", "The energies are the calculation's own, with no measured line to set their scale. In the supercell, the DFT code's search for a lower state of the electrons was off. Satellites, vibrations and surfaces are left out.", "The remaining notes are on the crystal's structure and ground state.", "The gap in r²SCAN is typically 20 to 30% too narrow, by our tests."], "structure": {"cell": {"a": 5.629, "b": 11.713, "c": 5.018}, "sites": [["Sn", "4c", 0.25, 0, 0.2132], ["W", "4d", 0.6616, 0.25, 0.25], ["O", "8e", 0.0965, 0.1049, 0.8988], ["O", "8e", 0.1311, 0.7036, 0.999]], "relaxed_in": "r²SCAN", "starting_structure": "a measured one from the Crystallography Open Database"}, "values": {"binding_energy_from_the_valence_band_top_eV": 528.35, "binding_energy_from_the_valence_band_top_by_site_eV": {"O1": 528.07, "O2": 528.63}, "counted_from": "the valence band's top"}, "ground_state": {"method": "r²SCAN", "program": "dft", "energy_above_hull_meV_per_atom": 2, "magnetic_order": "none"}, "notes_on_the_results": {"notes": ["The same calculation in plain r²SCAN gives a mean of 529.34 eV. Part of that difference is the core's own, and alike in all of the element's crystals."]}, "run_times": {"this_property": ["HSE06 single point (24 atoms, 24 k-points): 25 s on 16 vCPUs (AMD EPYC).", "r²SCAN DFPT permittivity and Born charges with their ground state (24 atoms, 60 k-points, further k-points of its own for the field's response): 4.4 min on 16 vCPUs (AMD EPYC).", "pydefect, image-charge correction: 2 s on 4 vCPUs (AMD EPYC).", "HSE06 ΔSCF core-level binding energy from a ground state and a spin-polarised core-hole run, 2 runs (96 atoms, 6 k-points): 38 to 67 min each on 32 vCPUs.", "r²SCAN single point (24 atoms, 24 k-points): 6 s on 4 vCPUs (AMD EPYC).", "r²SCAN ΔSCF core-level binding energy from a ground state and a spin-polarised core-hole run, 2 runs (96 atoms, 6 k-points): 2.6 to 2.9 min each on 16 vCPUs (AMD EPYC).", "Together these used 59 vCPU-hours."]}}